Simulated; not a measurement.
{"formula": "Fe2Rh7Pt2", "space_group": "P-1", "property": "electric field gradients and quadrupole couplings", "method": {"name": "r²SCAN", "program": "dft", "known_error": "These runs use the DFT code's usual PAW data, as the ground state did."}, "notes": ["The gradients are for atoms at rest. Vzz is the tensor's principal value of largest size. A site's number counts its element's sites in the structure's order.", "Spin–orbit coupling is left out, which can move the gradients at and beside Pt. In our tests it moved some heavy elements' by next to nothing, and Bi's in Bi₂Se₃ by over half.", "We haven't compared a gradient at Pt with measurement, so the known error doesn't cover it.", "The gradients are those of the magnetic state, whose order, uneven filling of the orbitals or slight distortion can give a site a gradient or an asymmetry that the structure's symmetry forbids. Where it makes a site's atoms differ, the largest is given.", "The remaining notes are on the crystal's structure and ground state.", "r²SCAN puts the magnetic metals Cr, Fe and Co too low in energy beside many of their compounds, so one that has been made can seem unstable, most of all where that element is among its competing phases.", "r²SCAN can give a metal moments that are too large, or that the real one lacks, and can choose the wrong order."], "caution": "Some of these results are doubtful; see the notes after them.", "structure": {"cell": {"a": 4.657, "b": 6.032, "c": 6.046, "alpha": 107.54, "beta": 105.07, "gamma": 97.62}, "sites": [["Fe", "2i", 0.4547, 0.0936, 0.8105], ["Rh", "1a", 0, 0, 0], ["Rh", "2i", 0.0927, 0.8219, 0.3661], ["Rh", "2i", 0.2712, 0.4551, 0.0895], ["Rh", "2i", 0.3661, 0.268, 0.4559], ["Pt", "2i", 0.1921, 0.6486, 0.7376]], "relaxed_in": "r²SCAN", "starting_structure": "a calculated one from the Alexandria database"}, "values": {"sites": {"Fe": {"Vzz_1e21_V_per_m2": -0.93, "asymmetry": 0.42}, "Rh1": {"Vzz_1e21_V_per_m2": 2.83, "asymmetry": 0.76}, "Rh2": {"Vzz_1e21_V_per_m2": -1.61, "asymmetry": 0.31}, "Rh3": {"Vzz_1e21_V_per_m2": 1.47, "asymmetry": 0.35}, "Rh4": {"Vzz_1e21_V_per_m2": -1.15, "asymmetry": 0.97}, "Pt": {"Vzz_1e21_V_per_m2": 1.54, "asymmetry": 0.46, "Vzz_axis": "at 49° to its shortest bond (to Fe)"}}}, "ground_state": {"method": "r²SCAN", "program": "dft", "energy_above_hull_meV_per_atom": 51, "magnetic_order": "antiferromagnetic"}, "notes_on_the_results": {"notes": ["At Pt, a coarser mesh of k-points changes the gradient by 6%.", "By Löwdin's projections in the DFT code, Pt's d orbitals hold 8.90 electrons, and dxy + dx²−y² − (dxz + dyz)/2 − dz² is −0.01, with z along the axis of Vzz. These counts move charge from anions to cations, so they compare only between sites with like neighbours, and to about 0.03 electron. A positive imbalance makes Vzz more positive, but uneven p orbitals, which aren't counted, often outweigh it.", "The gradient at Pt is what is left of large parts that cancel.", "At Fe, Rh1, Rh2, Rh3 and Rh4, a coarser mesh of k-points may change the gradient by up to a quarter, or by 0.04 × 10²¹ V/m² where it is small.", "Where the asymmetry is near 1, Vzz's sign and axis say little."]}, "run_times": {"this_property": ["r²SCAN single point with electric field gradients (22 atoms, 648 k-points, spin-polarised): 6.1 min on 60 vCPUs (Intel Xeon).", "r²SCAN single point with electric field gradients on a coarser k-mesh as a check (22 atoms, 320 k-points, spin-polarised): 16 min on 16 vCPUs (Intel Xeon).", "r²SCAN single point (22 atoms, 320 k-points, spin-polarised): 3.0 min on 16 vCPUs (AMD EPYC).", "Together these used 11 vCPU-hours."]}}